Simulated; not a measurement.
{"formula": "BaZnO2", "space_group": "P3_121", "property": "self-trapping of a carrier as a small polaron", "of": {"carrier": "hole"}, "method": {"name": "r²SCAN supercell at one k-point, searched from several distortions in PBEsol, with the carrier's self-interaction avoided by taking its energy from an orbital of the distorted, neutral cell and its forces from a run with a twentieth of it, and corrected for the cell's size", "program": "VASP 6.6.1, with our DFT code for the permittivities, and pydefect 0.10.1 for the correction", "known_error": "In 34 cases in oxides and halides, of which only three were free holes, it agreed with measurement on whether a carrier traps itself."}, "notes": ["The remaining notes are on the crystal's structure and ground state.", "The gap in r²SCAN is typically 20 to 30% too narrow, by our tests."], "caution": "Some of these results are doubtful; see the notes after them.", "values": {"trapping_energy_eV": null}, "structure": {"cell": {"a": 5.88, "c": 6.729}, "sites": [["Ba", "3a", 0.3458, 0, "1/3"], ["Zn", "3b", 0.4162, 0, "5/6"], ["O", "6c", 0.1269, 0.7035, 0.9592]], "relaxed_in": "r²SCAN", "starting_structure": "a measured one from the Crystallography Open Database"}, "ground_state": {"method": "r²SCAN", "program": "our DFT code", "energy_above_hull_meV_per_atom": 0, "magnetic_order": "none"}, "notes_on_the_results": {"notes": ["The supercell has 72 atoms, and its images lie 10.2 Å apart. In that cell, at one mean-value k-point, away from Γ, VASP relaxed four starting distortions with PBEsol, and then with r²SCAN the two lowest that stayed localised. In r²SCAN, at that k-point, the undistorted cell's highest filled orbital is 68% on O and 28% on Zn, counting only what lies within spheres about the atoms. The hole's level is the energy of the highest filled orbital of the distorted, neutral cell.", "The numbers below aren't settled, and the hole may not be trapped at all, since it is spread over many atoms, and bound only by the correction for the cell's size.", "The hole traps itself, and gains 0.28 eV over a free one at the valence-band top. Its level lies 0.78 eV above that edge, and the distortion costs 0.50 eV of that.", "19% of its orbital is on one O, with 17% on one Zn and 28% in all on three more O nearby. The first O's 2 bonds to Zn, of 1.92 to 2.02 Å, change by between −0.04 and +0.03 Å, and its 4 bonds to Ba, of 2.67 to 3.26 Å, change by between −0.10 and +0.12 Å.", "These energies already include pydefect's correction for the cell's small size, mostly for the ions' polarisation beyond it. It lowers the hole's energy by 0.28 eV and deepens its level by 0.57 eV, but those parts depend on the supercell, and only the totals belong to the crystal. The correction uses a high-frequency permittivity of 3.9, and a static permittivity of 13.2 to 14.4 by axis.", "Other starting structures left the hole on and around one O (one with 4 Ba and 2 Zn neighbours) but with another distortion, 0.01 eV higher (too little to tell which is truly lower). The valence-band top is mixed with Zn's 3d levels, which r²SCAN puts too high. That favours a free hole, so the trapping energy may be too low.", "Hopping barrier: 0.01 eV, too small to resolve, since the hole's energy is about as low at a hop's midpoint as at its ends. Four kinds of hop between equivalent sites were calculated. On the easiest route across the crystal, the hardest hop moves the hole 3.09 Å, counted between the atoms that hold most of it. Tunnelling is left out. In our tests on holes in halides this method's barriers were on average 0.1 eV below measured ones, and at worst 0.3 below, and their order was no guide to the measured order."]}, "run_times": {"this_property": ["Our DFT code, r²SCAN single point (12 atoms, 4×4×4 k-mesh): 11 s on 4 vCPUs (Intel Xeon Platinum 8488C).", "Our DFT code, r²SCAN DFPT Γ-point phonons, permittivity and Born charges with their ground state (12 atoms, 100 k-points, 100-point k-mesh for the density and further k-points of its own for the field's response): 86 s on 4 vCPUs (AMD EPYC 9R45).", "pydefect, finite-size charge corrections, 15 runs: 2 to 8 s each on 4 vCPUs, summing to 60 s."]}}